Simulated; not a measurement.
{"formula": "BaSrZnP2", "space_group": "Cmc2_1", "property": "band gap", "method": {"name": "HSE06, without phonons or spin–orbit coupling, but for the values that name the coupling", "program": "dft", "known_error": "In our tests on 150 semiconductors to which it gave 1 to 4 eV, HSE06 missed the measured gap by 0.3 eV on average, and was up to about 1 eV too narrow in ionic ones."}, "notes": ["Coordinates of k are in the reciprocal axes of the conventional cell."], "values": {"band_gap_eV": 1.28, "gap_type": "indirect", "valence_top_at": "Γ", "conduction_bottom_at": "zone-boundary point k = (0, 1, 0)", "least_direct_gap_eV": 1.49, "least_direct_gap_at": "Γ", "band_gap_with_spin_orbit_eV": 1.27}, "structure": {"cell": {"a": 4.283, "b": 16.691, "c": 7.419}, "sites": [["Ba", "4a", 0, 0.2057, 0], ["Sr", "4a", 0, 0.0317, 0.3166], ["Zn", "4a", 0, 0.4109, 0.167], ["P", "4a", 0, 0.1582, 0.594], ["P", "4a", 0, 0.4436, 0.5218]], "relaxed_in": "r²SCAN+rVV10", "starting_structure": "a calculated one, made by putting other elements into a structure from the Materials Project or the Crystallography Open Database and relaxing it with the learned potential PET-OMat"}, "ground_state": {"method": "r²SCAN+rVV10", "program": "dft", "energy_above_hull_meV_per_atom": 0, "band_gap_eV": 0.9, "magnetic_order": "none"}, "notes_on_the_results": {"notes": ["The gap with spin–orbit coupling is HSE06's, less the 0.01 eV that the coupling takes from the gap in r²SCAN on this structure."]}, "run_times": {"this_property": ["HSE06 single point with band energies (10 atoms, 80 k-points, bands at 1 k-point): 41 s on 16 vCPUs (AMD EPYC).", "r²SCAN single point, 2 runs (10 atoms): 12 s (40 k-points) and 19 s (160 k-points) on 4 vCPUs (AMD EPYC).", "r²SCAN single point with band energies (10 atoms, 120 k-points, bands at 98 k-points): 13 s on 16 vCPUs (AMD EPYC).", "r²SCAN single point with band energies (10 atoms, 120 k-points, bands at 8 k-points): 18 s on 4 vCPUs (AMD EPYC).", "r²SCAN+SOC single point with band energies (10 atoms, 60 k-points, with a search for the band edges over many further k-points): 39 s on 16 vCPUs (AMD EPYC).", "Together these used 28 vCPU-minutes.", "Of these, the runs added for a study of the band edges with spin–orbit coupling (methods run: r²SCAN, r²SCAN+SOC) used 17 vCPU-minutes.", "A calculation may also rest on runs that weren't added for it."]}}